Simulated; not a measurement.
{"material": "amorphous In₄₀Zn₃₇Zr₂₃ oxide", "nominal_atomic_percent": {"In": 16.46, "O": 58.85, "Zn": 15.23, "Zr": 9.47}, "how_its_cells_were_made": "The learned potential PET-MAD-S 1.6 cooled 6 melts of about 98 atoms (starting temperature 3800 to 4200 K) at 84 to 250 K/ps, with its pressure corrected to DFT's, to 45% of their starting temperature, and then to 300 K in a few ps. VASP, in r²SCAN+rVV10 without spin, then relaxed each glass's atoms and volume at 0 K. Springs kept the hot anions from pairing. So fast a quench leaves more disorder than a real glass has, and the composition may really crystallise or unmix.", "cell": "Number 6 of 6. One cell's values scatter about the glass's.", "atoms_in_the_cell": {"In": 16, "O": 59, "Zn": 15, "Zr": 10}, "structure": {"method": "A learned potential's quench, last relaxed in r²SCAN+rVV10 by our DFT code.", "cubic_cell_side_angstrom": 10.922, "positions_angstrom": {"In": [[9.21, 9.48, 10.35], [8.88, 1.68, 0.25], [5.96, 5.14, 8.86], [0.85, 3.72, 9.22], [6.71, 1.63, 7.53], [0.74, 7.05, 10.66], [2.62, 6.14, 7.98], [6.36, 10.1, 1.27], [10.06, 3.8, 5.88], [4.06, 10.66, 6.85], [8.87, 9.03, 6.81], [1.37, 8.88, 8.28], [0.8, 10.66, 5.2], [5.26, 6.89, 2.74], [4.66, 10.39, 9.74], [2.44, 4.47, 4.07]], "O": [[8.57, 10.68, 1.21], [9.62, 2.98, 2.91], [4.84, 3.89, 10.16], [1.82, 3.7, 2.26], [7.13, 5.92, 2.83], [10.37, 5.57, 2.18], [5.86, 3.61, 7.37], [2.39, 0.01, 1.06], [1.27, 8.87, 4.25], [7.96, 0.14, 4.08], [5.12, 0.3, 3.07], [10.45, 1.46, 5.65], [4.06, 5.9, 4.46], [0.5, 6.91, 8.56], [1.37, 4.95, 10.91], [9.94, 3.59, 10.54], [0.77, 1.75, 8.34], [4.66, 6.04, 7.41], [4.31, 2.92, 2.06], [0.51, 9.5, 10.13], [10.66, 10.92, 3.41], [8.64, 2.64, 7.1], [9.59, 7.54, 0.3], [4.55, 9.05, 0.44], [6.19, 6.83, 10.13], [3.79, 3.22, 5.15], [1.46, 6.32, 4.16], [0.14, 1.61, 0.8], [10.81, 9.98, 7.03], [6.41, 3.43, 4.33], [4.16, 5.83, 1.27], [1.1, 3.72, 5.41], [9.89, 0.51, 9.63], [6.43, 6.25, 5.57], [7.48, 2.93, 1.34], [5.18, 9.16, 8.04], [9.43, 7.1, 6.15], [5.31, 0.81, 0.31], [7.23, 8.66, 5.6], [2.45, 2.43, 10.37], [3.7, 8.2, 2.97], [2.66, 10.5, 8.86], [2.44, 7.87, 6.79], [1.28, 7.97, 1.5], [7.49, 2.23, 9.54], [4.49, 9.08, 5.4], [8.83, 4.91, 4.65], [8.04, 5.42, 8.91], [8.62, 8.15, 8.68], [8.12, 10.9, 7.41], [2.58, 4.0, 7.96], [2.47, 0.68, 5.93], [6.51, 8.73, 2.88], [7.04, 9.78, 10.24], [10.4, 4.47, 7.84], [4.79, 1.14, 8.35], [2.76, 7.29, 9.72], [9.35, 8.11, 3.52], [5.67, 0.77, 5.79]], "Zn": [[3.91, 1.06, 1.66], [8.75, 3.66, 8.88], [2.21, 2.55, 6.42], [6.09, 2.56, 0.02], [9.0, 9.85, 2.9], [0.87, 0.4, 2.07], [2.89, 9.06, 1.47], [9.39, 1.41, 3.98], [4.37, 7.2, 10.74], [8.18, 6.61, 10.44], [3.81, 2.7, 8.89], [5.45, 7.76, 6.58], [6.68, 8.4, 8.99], [9.65, 6.33, 7.93], [5.0, 2.01, 4.08]], "Zr": [[1.17, 0.63, 10.08], [2.87, 7.79, 4.75], [8.11, 6.86, 4.64], [10.91, 3.83, 1.46], [9.83, 1.03, 7.58], [6.23, 10.15, 4.47], [7.77, 4.02, 3.02], [3.33, 4.06, 0.78], [5.3, 4.58, 5.71], [0.18, 7.28, 2.98]]}}, "density": {"method": "The volume that VASP's r²SCAN+rVV10 gave after the learned potential's quench.", "known_error": "It was 4% from the measured density (root mean square) in 45 oxide glasses and dense films.", "g_per_cm3": 5.96}, "thermal_conductivity": {"method": "Calculated by the harmonic theory of Allen and Feldman, in r²SCAN+rVV10 without spin, by our plane-wave PAW DFT code. That relaxed the cell's atoms again at its volume, to 0.003 eV/Å, and found its force constants by perturbation theory, at 500 eV and Γ. They were interpolated to 4×4×4 wavevectors, with the long-ranged forces of the Born charges. A mode's diffusivity sums its couplings to the others by the heat flux, and we gave that sum's delta function a Gaussian's standard deviation of 0.98 meV, which is four spacings of the lower half of the modes. The modes have Bose–Einstein statistics, and the structure is frozen at every temperature. Anharmonicity, the long free paths of sound waves, any electrons' heat and a film's interfaces are left out.", "known_error": "It usually reads low, and it failed its check on films. For about 55 bulk oxide glasses at room temperature, it gave a median 0.8 of the measured value, and 0.65 to 1.1 for eight in ten. About a quarter of those were measured as diffusivities, which we multiplied by our own heat capacities. For 19 oxide and nitride films the median was 0.8 too, but that range was 0.5 to 1.6, and it predicted the changes between one laboratory's films no better than assuming none. In–Zn and In–Ga–Zn oxides read 0.45 to 0.75, and no oxide of Hf or Zr could be checked. Other temperatures are nearly unchecked, and the cold values can be much lower still, as Si₃N₄'s was at 100 K.", "at_300_k_w_per_m_k": 0.851, "along_x_y_and_z_at_300_k_w_per_m_k": [0.874, 0.9, 0.778], "by_temperature_w_per_m_k": {"100 K": 0.475, "150 K": 0.628, "200 K": 0.732, "250 K": 0.802, "300 K": 0.851, "400 K": 0.908, "500 K": 0.939, "600 K": 0.957}}, "dielectric_response": {"method": "Perturbation theory in r²SCAN+rVV10 by our DFT code, on a shifted 2×2×2 mesh, with the ions' part from the harmonic modes at Γ. One soft mode can dominate that part in a cell.", "known_error": "These weren't themselves checked against measurements. In 356 oxide cells both constants were a median 2% above those of a method in VASP, whose static constant erred by about 25% against measured oxides. That one was 1.6 to 1.8 times too high for five of nine films with much La or Zr, and only 0.4 to 0.6 of the four highest measured constants, those of Nb₂O₅, SrTa₂O₆, LaLuO₃ and a bismuth borate.", "electronic_dielectric_constant": 4.34, "static_dielectric_constant": 16.5, "mean_born_charges_e": {"In": 3.28, "O": -2.28, "Zn": 2.14, "Zr": 5.01}}, "notes_on_the_results": {"remarks": ["1 of the 6 melts showed Bragg peaks at first, and ended amorphous only when cooled again, faster."]}, "run_times": ["r²SCAN+rVV10 relaxation, perturbation theory with a field and Allen–Feldman sums in our DFT code (100 atoms): 646 s on 16 vCPUs (AMD EPYC)."]}